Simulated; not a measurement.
{"formula": "Cr5FeIr6", "space_group": "Immm", "property": "altermagnetism and spin splitting", "method": {"name": "r²SCAN", "program": "dft", "known_error": "Its classing of a given order agreed with a second analysis for all 137 antiferromagnets in our tests, so it is as sure as the calculated order and structure."}, "notes": ["The values leave out spin–orbit coupling.", "The remaining notes are on the crystal's structure and ground state.", "r²SCAN can give a metal moments that are too large, or that the real one lacks, and can choose the wrong order.", "r²SCAN's large moments on Cr made several metals' volumes over 5% too large in our tests."], "structure": {"cell": {"a": 3.83, "b": 7.341, "c": 11.519}, "sites": [["Cr", "2a", 0, 0, 0], ["Cr", "4i", 0, 0, 0.3295], ["Cr", "4j", 0.5, 0, 0.1637], ["Fe", "2d", 0.5, 0, 0.5], ["Ir", "4h", 0, 0.2441, 0.5], ["Ir", "8l", 0, 0.2532, 0.1656]], "relaxed_in": "r²SCAN", "starting_structure": "a calculated one from the Alexandria database"}, "values": {"is_altermagnet": false, "largest_spin_moment_within_a_sphere_μB": 3.04}, "ground_state": {"method": "r²SCAN", "program": "dft", "energy_above_hull_meV_per_atom": 0, "magnetic_order": "antiferromagnetic"}, "notes_on_the_results": {"notes": ["In the calculated order, spins are opposed in all of the Cr1–Cr3 pairs at 2.69 Å and in all of the Cr2–Cr3 pairs at 2.71 Å. An element's sites are numbered as they come in the structure. The real crystal's pattern can be another.", "It isn't an altermagnet, since a translation takes one spin's atoms to the other's, which makes the two spins' bands the same at every k-point. None of the orders that were searched is one."]}}